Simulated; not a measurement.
{"formula": "Ba2Sr4Sb3O2", "space_group": "I4/mmm", "property": "orbital make-up of the electronic states", "method": {"name": "r²SCAN+rVV10, with Löwdin's projections of the states", "program": "our DFT code", "known_error": "In our tests on 61 crystals, our DFT code and VASP agreed within 0.05 eV on a centre and 1 point on a share nine times in ten, but another choice of orbitals often changes a share by 10 to 60% of itself, and typically moves a centre by 0.1 eV, or by 0.3 for an early metal's d and 0.7 for a metal's p."}, "notes": ["Our DFT code projects the states on free atoms' orbitals, made orthogonal by Löwdin's method, and our own script averages over energy, so counts and shares are approximate.", "A shell's centre is the mean energy of the middle 80% of its filled states, over all its element's atoms, and its marks are the means around their 10% and 90% points. Its count includes its share of the bonds, so a formally empty shell has one too.", "What a shell has below the lowest energy that is counted, as in the 2s bands of N, O and F, is left out, so its count can be short.", "Energies are from the Fermi level, and states are counted down to −12 eV, or −17 for Ba 5p and Sb 5s. A shell may have gaps between its marks, so its centre is a mean and needn't be a level. Weight in a distant band can pull a mark far out, and the centre too.", "Densities of states are of both spins, and are converged to about 5%, except beside narrow peaks and in dips. Those at the Fermi level are averaged over about 0.1 eV, so beside a steep edge they take in its tail.", "The rest of the states lies in shells that aren't named, such as most elements' outer s, or in no orbital, as between the atoms. Most metals' empty p shells aren't projected on, so their neighbours' counts and shares take in part of that weight.", "The empty d shells of Ba and Sr are projected on for the shares, and not for the counts.", "The d shells of Ba and Sr are wide enough to take in part of the neighbours' states, so their weight at the Fermi level can be too high.", "These states are calculated without spin–orbit coupling, which would split Ba 5p and Sb 5p."], "structure": {"cell": {"a": 5.059, "c": 27.019}, "sites": [["Ba", "4e", 0, 0, 0.3073], ["Sr", "8g", 0, 0.5, 0.0817], ["Sb", "2a", 0, 0, 0], ["Sb", "4e", 0, 0, 0.1707], ["O", "4e", 0, 0, 0.4015]], "relaxed_in": "r²SCAN+rVV10", "starting_structure": "a calculated one from the Alexandria database"}, "values": {"filled_shells": {"Ba 5p": {"electrons_per_atom": 5.9, "centre_eV": -12.56, "lower_mark_eV": -12.7, "upper_mark_eV": -12.3}, "Sb 5s": {"electrons_per_atom": 1.8, "centre_eV": -7.68, "lower_mark_eV": -7.9, "upper_mark_eV": -7.5}, "Sb 5p": {"electrons_per_atom": 4.8, "centre_eV": -0.7, "lower_mark_eV": -1.6, "upper_mark_eV": -0.2}, "O 2p": {"electrons_per_atom": 5.4, "centre_eV": -2.15, "lower_mark_eV": -2.7, "upper_mark_eV": -1.5}}, "states_at_the_fermi_level_per_eV_per_atom": 0.48, "mean_states_per_eV_per_atom_in_ranges_from_the_fermi_level": {"−1.5 to 0 eV": 0.96, "−0.3 to 0 eV": 0.83, "0 to 0.3 eV": 0.29, "0 to 1.5 eV": 0.061}, "shares_at_the_fermi_level_percent": {"Sb 5p": 75, "Sr 4d": 10, "Ba 5d": 8, "O 2p": 3, "the rest": 4}, "states_at_the_fermi_level_per_eV_per_atom_of_its_element": {"Ba 5d": 0.21, "Sr 4d": 0.14, "Sb 5s": 0.003, "Sb 5p": 1.33, "O 2p": 0.089}}, "ground_state": {"method": "r²SCAN+rVV10", "program": "our DFT code", "energy_above_hull_meV_per_atom": 90, "magnetic_order": "none"}, "notes_on_the_results": {"notes": ["Within 1.5 eV of the Fermi level the density of states, per eV and atom and averaged over about 0.1 eV, is highest (1.91) at −0.45 eV. It stays above half of that from −0.62 to −0.23 eV. Unaveraged, it is under 0.002, as in a gap or a very light band, from about +0.39 to +1.59 eV."]}, "run_times": {"this_property": ["Our DFT code, r²SCAN+rVV10 single point with density of states, 2 runs (11 atoms, 7×7×7 k-mesh, 13×13×13 k-mesh for the density of states): 44 to 45 s each on 16 vCPUs (AMD EPYC).", "Of these, the runs added for the analysis of the shells (methods run: r²SCAN+rVV10) used 12 vCPU-minutes.", "Of these, the runs added for the analysis of the Fermi level (methods run: r²SCAN+rVV10) used 12 vCPU-minutes.", "A calculation may also rest on runs that weren't added for it."]}}